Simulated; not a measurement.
{"formula": "Sc6AgZn5", "space_group": "Cmmm", "property": "electric field gradients and quadrupole couplings", "method": {"name": "r²SCAN", "program": "dft", "known_error": "In our tests on 74 crystals, 83 quadrupole couplings of various elements lay typically 10% from the measured ones, and within 25% four times in five, though small ones can be far off."}, "notes": ["The gradients are for atoms at rest. Vzz is the tensor's principal value of largest size. A coupling is the size of eQVzz/h, for the isotope's tabulated quadrupole moment Q (Stone, IAEA, INDC(NDS)-0833, 2021). A site's number counts its element's sites in the structure's order."], "caution": "Some of these results are doubtful; see the notes after them.", "structure": {"cell": {"a": 4.737, "b": 14.203, "c": 6.683}, "sites": [["Sc", "4k", 0, 0, 0.2542], ["Sc", "8n", 0, 0.3317, 0.2522], ["Ag", "2b", 0.5, 0, 0], ["Zn", "2c", 0.5, 0, 0.5], ["Zn", "4i", 0, 0.1672, 0], ["Zn", "4j", 0, 0.1668, 0.5]], "relaxed_in": "r²SCAN", "starting_structure": "a calculated one from the Alexandria database"}, "values": {"sites": {"Sc1": {"Vzz_1e21_V_per_m2": -0.19, "asymmetry": 1.0, "isotope": "45Sc", "quadrupole_coupling_size_MHz": 0.993, "highest_NQR_line_MHz": 0.19}, "Sc2": {"Vzz_1e21_V_per_m2": -0.24, "asymmetry": 0.49, "Vzz_axis": "along its bonds to Ag and Zn", "isotope": "45Sc", "quadrupole_coupling_size_MHz": 1.27, "highest_NQR_line_MHz": 0.265}, "Ag": {"Vzz_1e21_V_per_m2": -0.4, "asymmetry": 0.74}, "Zn1": {"Vzz_1e21_V_per_m2": 0.87, "asymmetry": 0.28, "isotope": "67Zn", "quadrupole_coupling_size_MHz": 2.56, "highest_NQR_line_MHz": 0.757}, "Zn2": {"Vzz_1e21_V_per_m2": -0.38, "asymmetry": 0.33, "isotope": "67Zn", "quadrupole_coupling_size_MHz": 1.12, "highest_NQR_line_MHz": 0.329}, "Zn3": {"Vzz_1e21_V_per_m2": 0.12, "asymmetry": 0.87, "isotope": "67Zn", "quadrupole_coupling_size_MHz": 0.367, "highest_NQR_line_MHz": 0.099}}}, "ground_state": {"method": "r²SCAN", "program": "dft", "energy_above_hull_meV_per_atom": 3, "magnetic_order": "none"}, "notes_on_the_results": {"notes": ["At Sc1, a coarser mesh of k-points changes the gradient by 9%.", "At Ag, Zn1, Zn2 and Zn3, a coarser mesh of k-points may change the gradient by up to a quarter, or by 0.04 × 10²¹ V/m² where it is small.", "Where the asymmetry is near 1, Vzz's sign and axis say little."]}, "run_times": {"this_property": ["r²SCAN single point with electric field gradients (12 atoms, 900 k-points): 25 s on 16 vCPUs (AMD EPYC).", "r²SCAN single point with electric field gradients (12 atoms, 384 k-points): 37 s on 4 vCPUs (AMD EPYC).", "Together these used 9.1 vCPU-minutes."]}}